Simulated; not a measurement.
{"formula": "CrNbS4", "space_group": "P2/m", "property": "Bader charges", "method": {"name": "r²SCAN+rVV10, with Bader's analysis of the density", "program": "our DFT code", "known_error": "In our tests on over 100 crystals, our DFT code's and VASP's mean charges of an element differed by 0.01 e in the median, and by about 0.3 e at most, in perchlorates, where our DFT code's match a calculation with all the electrons."}, "notes": ["A Bader charge is not an oxidation state: in a salt it's usually smaller, and in an alloy it also counts how the atoms share the space.", "Our own script averages the atoms' charges, and gives any maximum of the density on a bond between two like atoms of a non-metal or metalloid to those atoms.", "Electrons between the atoms, as in an electride, count as an atom's unless the density has a maximum there.", "The remaining notes are on the crystal's structure and ground state.", "r²SCAN+rVV10 can give a metal moments that are too large, or that the real one lacks, and can choose the wrong order."], "caution": "The crystal's structure or ground state is in some doubt; see the notes after the results.", "structure": {"cell": {"a": 5.793, "b": 3.43, "c": 6.242, "beta": 107.99}, "sites": [["Cr", "1a", 0, 0, 0], ["Nb", "1e", 0.5, 0.5, 0], ["S", "2m", 0.2465, 0, 0.7543], ["S", "2n", 0.2368, 0.5, 0.2369]], "relaxed_in": "r²SCAN+rVV10", "starting_structure": "a calculated one from the Alexandria database"}, "values": {"mean_charges_e": {"Cr": 1.38, "Nb": 2.03, "S": -0.85}, "mean_basin_volumes_Å3": {"Cr": 9.3, "Nb": 11.6, "S": 24.3}}, "ground_state": {"method": "r²SCAN+rVV10", "program": "our DFT code", "energy_above_hull_meV_per_atom": 53, "magnetic_order": "antiferromagnetic"}, "notes_on_the_results": {"notes": ["The remaining notes are on the crystal's structure and ground state.", "The ground state's bands, in r²SCAN+rVV10, touch or overlap only slightly, and that functional can close a real gap."]}, "run_times": {"this_property": ["Our DFT code, r²SCAN+rVV10 single point with Bader charges (12 atoms, 384 k-points, spin-polarised): 34 s on 16 vCPUs (Intel Xeon)."]}}